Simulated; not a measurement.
{"film": "amorphous InGaZnO₄ of low density (4.75 g/cm³)", "defect": "one H in an oxygen vacancy", "method": "Plane-wave PAW DFT in VASP 6.6.1, with the potentials In_d, Ga_d_GW, Zn, O and H, at 450 eV, in a periodic amorphous cell of about 72 metal atoms, made self-consistent at the one k-point (¼, ¼, ¼). Each run begins with a rough one in PBEsol, which in a charged cell gives a BRMIX warning, as it starts from neutral atoms. Every run is a single point at a structure that r²SCAN relaxed in our DFT code, in a cell that a learned potential had quenched. A defect's structure is a minimum from a search about one site. It needn't be the lowest there, nor its charge the stable one. The cell has one defect for about 100 O, and a uniform background cancels any charge. Its O are matched to the perfect film's by the least movement, which also names any vacant site, and a distance from the defect is from the nearest of that site and its H. r²SCAN and LAK are meta-GGAs, and HSE06 is a screened hybrid. A quadrupole coupling, as NMR sees it, is C_Q = eQV_zz/h, where V_zz is the largest principal value in size of the electric field gradient at the nucleus, with the atoms at rest and no spin. η is that tensor's asymmetry, from 0 to 1, and near 1 the sign of C_Q means little. Q is 2.85783 for ²H, −25.58 for ¹⁷O, 772 for ¹¹⁵In, 107 for ⁷¹Ga and 122 for ⁶⁷Zn, in mb (Pyykkö, Mol. Phys. 116, 1328, 2018), the last good to 8%. The cores are frozen, so their polarisation is left out. The atoms described are any H, any hydroxyl's O, the nearest metal to any H on metal and, where electrons are trapped, the nearby metal or pair of metals whose spheres gain most s electrons in r²SCAN. Beside an H, those must also match the metals that hold the electrons in our DFT code. If that leaves no O or no metal, the most changed one is added, which is that within 4 Å whose 1s level the defect moves most, up or down. In, Ga and Zn count as bonded to O within 2.65, 2.35 and 2.5 Å, and to H within 2.45, 2.2 and 2.25, and H to O within 1.3.", "film's_making": "The film is modelled by 8 cubic, periodic and stoichiometric cells of 168 atoms, with no surface and no hydrogen of their own. A learned potential cooled each from a melt, at 10 K/ps from 1,900 to 700 K, in a swollen box that it then released, which left it less dense, with wider voids. r²SCAN relaxed the cells to zero pressure, though a cube keeps a shear stress of about 1 GPa, and aged them: it put a vacancy (neutral, and +2) or a proton at each O, or a hydride beside each metal atom, relaxed, undid that and relaxed again, and kept any form that was over 0.04 eV lower with no O–O or metal–metal bond. A wider search can still find lower ones. A sputtered or ALD film isn't made so, and its structure may differ.", "known_errors": "Against PySCF's r²SCAN with all electrons in 11 small molecules, the gradients at In, Ga and Zn were on average 10 to 12% too small with the usual potentials, and 2 to 4% with semicore ones, which free the next s and p shells. With either they were about 4% too small at O, and 3% too large at H. In four cells of amorphous InGaZnO₄, semicore potentials raised In's by 10%, Ga's by 9% and Zn's by 4%. No value here is corrected for that. In five defects' cells with the usual potentials, a cutoff of 600 eV or four k-points moved an element's in r²SCAN by under 1% on average. No larger cell was tried, and no second code has repeated a film.", "lab_check": "Against seven measured couplings of Zn, Ga and O in crystalline oxides and hydroxides, r²SCAN's median miss was 20%, which misses our bar of 15%, LAK's 20% and HSE06's 18%. r²SCAN's were 20 to 26% too small at three Ga, 43% at the one Zn, and up to 17% too large at three O. With semicore potentials, which we tried afterwards, its median miss was 18%. We found none at In or H, or in a film.", "series": "Quadrupole couplings: single H atoms in oxygen vacancies in amorphous InGaZnO₄ of low density (4.75 g/cm³)", "cell": {"name": "cell 8, site 152", "atoms_with_no_defect": "In24 Ga24 Zn24 O96", "side_Å": 13.98, "film's_density_g/cm³": 4.75}, "charge": "+1", "hydrogen_is": "H on metal", "metals_about_the_vacant_site_in_the_perfect_film": "In2Ga", "atoms_within_4_Å_of_the_defect_or_described_below,_by_their_numbers_in_this_cell,_xyz_in_Å": "the vacant site: 0.76 1.54 -3.91; H 167: 0.00 0.00 0.00; O 83: -0.01 2.11 -5.05; Zn 52: -1.46 0.64 0.67; In 11: 1.06 1.14 -1.02; Ga 37: -1.17 1.51 -3.82; O 123: -0.71 1.50 -2.07; In 18: 1.80 2.24 -5.97; O 82: -0.53 1.44 2.21; O 162: -0.88 -1.86 2.02; O 102: 2.92 0.34 -5.57; Ga 44: 0.90 -2.27 2.17; Zn 55: -1.02 3.86 -5.38; O 158: 2.98 0.42 -1.27; O 140: 2.46 -1.78 1.30; O 73: -2.23 3.10 -3.81; O 86: -2.84 1.94 0.16; Zn 65: -1.35 -0.17 3.17; O 101: 1.68 3.02 -0.52; O 87: -2.55 0.51 -4.53; O 160: 3.74 3.15 -2.65; Zn 56: 3.54 -0.67 0.20; O 97: -2.93 0.13 2.15; O 120: 0.72 4.17 -6.50; O 166: 3.40 3.61 -5.69; O 155: -3.77 -0.83 -0.37; Zn 61: 4.41 1.23 -2.42", "nuclei": [{"nucleus": "²H of atom 167", "is": "an H on metal", "neighbours_(and_how_many_O_each_metal_has)": "Zn at 1.73 Å (3 O), In at 1.87 Å (3 O); nearest O at 2.65 and 2.69 Å", "C_Q_MHz": {"r²SCAN": 0.05, "LAK": 0.052, "HSE06": 0.052}, "η": {"r²SCAN": 0.55, "LAK": 0.55, "HSE06": 0.55}}, {"nucleus": "¹⁷O of atom 97", "is": "the most changed O within 4 Å", "neighbours_(and_how_many_O_each_metal_has)": "Zn at 1.90 Å (4 O), Zn at 1.95 Å (4 O), In at 2.08 Å (5 O), Zn at 2.15 Å (3 O)", "from_the_defect_Å": 3.63, "in_the_perfect_film": "Zn at 1.88 Å (4 O), Zn at 1.89 Å (4 O), In at 2.01 Å (4 O)", "moved_from_there_Å": 0.49, "in_the_perfect_film_in_r²SCAN": {"C_Q_MHz": 5.0, "η": 0.68}, "C_Q_MHz": {"r²SCAN": -2.33, "LAK": -2.11, "HSE06": -2.52}, "η": {"r²SCAN": 0.98, "LAK": 0.91, "HSE06": 0.93}}, {"nucleus": "⁶⁷Zn of atom 52", "is": "the nearest metal to an H on metal", "neighbours": "O at 1.96, 1.96 and 2.15 Å; H at 1.73 Å; nearest metal Zn at 2.63 Å", "from_the_defect_Å": 1.73, "in_the_perfect_film": "O at 1.84, 1.87 and 2.00 Å; nearest metal Zn at 2.93 Å", "moved_from_there_Å": 0.76, "in_the_perfect_film_in_r²SCAN": {"C_Q_MHz": 50.3, "η": 0.67}, "C_Q_MHz": {"r²SCAN": 20.5, "LAK": 20.9, "HSE06": 21.0}, "η": {"r²SCAN": 0.76, "LAK": 0.75, "HSE06": 0.75}}], "other_atoms_within_4_Å": {"columns": "the atom (and its neighbours), its distance from the defect in Å, C_Q in MHz in the perfect film in r²SCAN, the same here in r²SCAN, LAK and HSE06, and η here in r²SCAN", "rows": ["O 83 (InGaZn, was InGaZn2) 1.49 2.81 4.80 4.29 5.03 0.77", "In 11 (3 O and 1 H, was 4 O) 1.87 314 330 321 345 0.53", "Ga 37 (4 O) 1.93 -17.8 20.5 20.6 21.2 0.36", "O 123 (In2Ga, was In2Zn) 2.35 4.48 5.79 5.37 5.99 0.40", "In 18 (5 O, was 6 O) 2.41 -131 211 207 221 0.29", "O 82 (GaZn2) 2.69 4.78 -4.15 -3.89 -4.30 0.85", "O 162 (Ga2Zn) 2.88 4.94 4.60 4.33 4.72 0.75", "O 102 (InGa2) 2.98 4.82 4.81 4.51 4.93 0.19", "Ga 44 (4 O) 3.26 -19.4 -19.3 -19.4 -20.5 0.71", "Zn 55 (4 O) 3.27 30.3 42.6 43.6 42.9 0.41", "O 158 (InZn2) 3.27 6.05 5.82 5.33 5.98 0.37", "O 140 (InGaZn) 3.31 5.86 5.75 5.26 5.94 0.82", "O 73 (In2GaZn) 3.37 -1.84 0.79 0.70 0.84 0.90", "O 86 (InGaZn2) 3.44 -2.19 -1.68 -1.66 -1.71 0.47", "Zn 65 (4 O) 3.44 -21.2 -31.2 -31.2 -32.6 0.19", "O 101 (In2Ga) 3.50 4.32 5.03 4.47 5.31 0.48", "O 87 (InGa2) 3.52 5.84 5.14 4.74 5.31 0.57", "O 160 (Ga2Zn) 3.61 4.89 5.44 5.08 5.60 0.64", "Zn 56 (3 O) 3.61 45.3 48.2 49.2 48.9 0.10", "O 120 (In2Zn2) 3.69 3.38 -2.62 -2.39 -2.77 0.82", "O 166 (In2GaZn) 3.80 -2.64 -2.96 -2.73 -3.13 0.87", "O 155 (In2Ga) 3.88 4.07 3.16 2.97 3.28 0.86", "Zn 61 (4 O) 3.95 22.4 18.2 18.5 18.4 0.77"]}, "run_times": ["r²SCAN ground state, with core levels and field gradients, in VASP, 2 runs (168 atoms): 868 to 1,025 s each on 16 vCPUs (AMD EPYC).", "LAK ground state, with core levels and field gradients, in VASP (168 atoms): 1,123 s on 16 vCPUs (AMD EPYC).", "HSE06 ground state, with core levels and field gradients, in VASP (168 atoms): 4,196 s on 16 vCPUs (AMD EPYC)."]}